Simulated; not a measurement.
{"formula": "C2H3CuN4S", "space_group": "P2_1/c", "property": "surface energy and band edges", "of": {"face": "(0 0 1)", "termination": "half a plane of N, with H at 0.34 Å beneath it as cut"}, "method": {"name": "r²SCAN+rVV10 on a slab, with HSE06 for the band edges that are marked so", "program": "dft", "known_error": "In our tests on ten faces, ionisation energies were on average 0.4 eV off in HSE06 and 0.8 in r²SCAN, and up to 1.1 and 1.7 too low (MgO), and seven faces' affinities 0.3 and 0.4 eV off on average, and up to 0.9 and 1.2; the surface energy is untested."}, "notes": ["Layers, chains or molecules can stay where the learned potential left them, with forces under the limit, so the outer atoms' moves are unsure.", "The cut leaves half of one plane on each side, and a face that ends in a whole plane can have very different values.", "The cut breaks 4.8 Cu–N (2.07 Å) bonds per nm², for the two new faces together.", "The slab is bare and stoichiometric. A learned potential (PET-OMat) chose its cut and starting positions, from which r²SCAN+rVV10 relaxed it, with its middle held. A reconstruction may have been missed.", "The remaining notes are on the crystal's structure and ground state.", "r²SCAN+rVV10 puts Cu's and Ag's filled d levels too high, so such a compound's gap is typically 0.6 to 1.1 eV too narrow, and can close."], "structure": {"cell": {"a": 8.516, "b": 4.867, "c": 11.864, "beta": 113.51}, "sites": [["Cu", "4e", 0.0162, 0.0057, 0.3436], ["C", "4e", 0.2009, 0.498, 0.6498], ["C", "4e", 0.4381, 0.2397, 0.6164], ["N", "4e", 0.1067, 0.7169, 0.5932], ["N", "4e", 0.1546, 0.7161, 0.0005], ["N", "4e", 0.274, 0.6232, 0.4986], ["N", "4e", 0.3054, 0.0551, 0.091], ["H", "4e", 0.42, 0.1361, 0.5309], ["H", "4e", 0.4251, 0.0945, 0.6817], ["H", "4e", 0.4364, 0.662, 0.3468], ["S", "4e", 0.1938, 0.1953, 0.2693]], "relaxed_in": "r²SCAN+rVV10", "starting_structure": "a measured one from the Crystallography Open Database", "slab": {"atoms": 88, "thickness_A": 21.8, "surface_cell": {"a": 4.87, "b": 8.52, "gamma": 90.0}}}, "values": {"surface_energy_J_per_m2": 0.29, "ionisation_energy_eV": 5.68, "electron_affinity_eV": 3.43, "ionisation_energy_hse06_eV": 6.44, "electron_affinity_hse06_eV": 2.91, "gap_at_face_eV": 2.25, "tensile_surface_stress_averaged_over_directions_N_per_m": 0.1, "outer_atoms_move_out_from_slab_middle_A": {"N": {"least": 0.01, "greatest": 0.12}}}, "ground_state": {"method": "r²SCAN+rVV10", "program": "dft", "energy_above_hull_meV_per_atom": 286, "magnetic_order": "none"}, "notes_on_the_results": {"notes": ["The remaining notes are on the crystal's structure and ground state.", "Its volume ends 6% smaller than in the measured structure from which it began. The calculation leaves out thermal and zero-point expansion."]}, "run_times": {"this_property": ["The learned potential PET-OMat, first guess at the structure, which DFT may not use (44 atoms): 18 s on 4 vCPUs (AMD EPYC).", "The learned potential PET-OMat, screening and relaxations of candidate slabs, 4 runs: from 3.1 min (at most 128 atoms, 1 face) to 19 min (at most 200 atoms, 8 faces) on 16 vCPUs (AMD EPYC), summing to 34 min.", "r²SCAN+rVV10 relaxation in a fixed cell, 6 runs (cell with vacuum): from 17 s (44 atoms, 8 k-points, 9 steps) to 1.7 min (132 atoms, 4 k-points, 11 steps) on 16 vCPUs, summing to 6.1 min.", "r²SCAN+rVV10 single point, 12 runs: from 12 s (44 atoms, 45 k-points) to 84 s (132 atoms, 10 k-points, cell with vacuum) on 16 vCPUs, summing to 5.8 min.", "r²SCAN+rVV10 single point with band energies, 5 runs: from 8 s (44 atoms, 18 k-points, bands at 1 k-point) to 1.9 min (132 atoms, 10 k-points, bands at 18 k-points, cell with vacuum) on 16 vCPUs, summing to 4.5 min.", "HSE06 single point with band energies (44 atoms, 30 k-points, bands at 4 k-points): 2.0 min on 16 vCPUs (Intel Xeon).", "HSE06 single point, 3 runs (cell with vacuum): from 52 s (44 atoms, 6 k-points) to 7.2 min (88 atoms, 6 k-points) on 16 vCPUs, summing to 9.2 min.", "Together these used 17 vCPU-hours.", "These runs were for 3 cuts of its faces together."]}}